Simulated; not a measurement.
{"formula": "TaVMoRu", "space_group": "P4mm", "property": "electric field gradients and quadrupole couplings", "method": {"name": "r²SCAN", "program": "dft", "known_error": "In our tests on 74 crystals, 83 quadrupole couplings of various elements lay typically 10% from the measured ones, and within 25% four times in five, though small ones can be far off."}, "notes": ["The gradients are for atoms at rest. Vzz is the tensor's principal value of largest size. A coupling is the size of eQVzz/h, for the isotope's tabulated quadrupole moment Q (Stone, IAEA, INDC(NDS)-0833, 2021).", "Spin–orbit coupling is left out, which can move the gradients at and beside Ta. In our tests it moved some heavy elements' by next to nothing, and Bi's in Bi₂Se₃ by over half."], "caution": "Some of these results are doubtful; see the notes after them.", "structure": {"cell": {"a": 3.109, "c": 6.228}, "sites": [["Ta", "1a", 0, 0, 0], ["V", "1a", 0, 0, 0.4959], ["Mo", "1b", 0.5, 0.5, 0.266], ["Ru", "1b", 0.5, 0.5, 0.7464]], "relaxed_in": "r²SCAN", "starting_structure": "a calculated one from the Alexandria database"}, "values": {"sites": {"Ta": {"Vzz_1e21_V_per_m2": 2.62, "asymmetry": 0.0, "isotope": "181Ta", "quadrupole_coupling_size_MHz": 201, "highest_NQR_line_MHz": 43.0}, "V": {"Vzz_1e21_V_per_m2": -0.49, "asymmetry": 0.0, "Vzz_axis": "along c", "isotope": "51V", "quadrupole_coupling_size_MHz": 0.612, "highest_NQR_line_MHz": 0.131}, "Mo": {"Vzz_1e21_V_per_m2": 6.39, "asymmetry": 0.0, "isotope": "95Mo", "quadrupole_coupling_size_MHz": 3.4, "highest_NQR_line_MHz": 1.02}, "Ru": {"Vzz_1e21_V_per_m2": -5.0, "asymmetry": 0.0, "isotope": "101Ru", "quadrupole_coupling_size_MHz": 55.6, "highest_NQR_line_MHz": 16.7}}}, "ground_state": {"method": "r²SCAN", "program": "dft", "energy_above_hull_meV_per_atom": 50, "magnetic_order": "none"}, "notes_on_the_results": {"notes": ["At V, a coarser mesh of k-points changes the gradient by 6%.", "By Löwdin's projections, V's d orbitals hold 3.81 electrons, and dxy + dx²−y² − (dxz + dyz)/2 − dz² is 0.00, with z along the axis of Vzz. These counts move charge from anions to cations, so they compare only between sites with like neighbours, and to about 0.03 electron. A positive imbalance makes Vzz more positive, but uneven p orbitals, which aren't counted, often outweigh it.", "At Ta, Mo and Ru, a coarser mesh of k-points may change the gradient by up to a quarter, or by 0.04 × 10²¹ V/m² where it is small."]}, "run_times": {"this_property": ["r²SCAN single point with electric field gradients (4 atoms, 16,224 k-points): 24 s on 16 vCPUs (AMD EPYC).", "r²SCAN single point with electric field gradients (4 atoms, 6,084 k-points): 35 s on 4 vCPUs (AMD EPYC).", "r²SCAN single point (4 atoms, 3,388 k-points): 25 s on 4 vCPUs (AMD EPYC).", "Together these used 10 vCPU-minutes."]}}